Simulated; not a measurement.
{"formula": "CoNb2O6", "space_group": "P4_2/mnm", "property": "electric field gradients and quadrupole couplings", "method": {"name": "r²SCAN+U (U = 2.3 eV on Co)", "program": "dft", "known_error": "In our tests on 74 crystals, none a known magnet or with a U, 83 quadrupole couplings lay typically 10% from the measured ones, but small ones can be far off, and in four salts with nearly degenerate d orbitals Fe's Mössbauer splittings were mostly 1.6 to 3 times too large."}, "notes": ["The gradients are for atoms at rest. Vzz is the tensor's principal value of largest size. A coupling is the size of eQVzz/h, for the isotope's tabulated quadrupole moment Q (Stone, IAEA, INDC(NDS)-0833, 2021). A site's number counts its element's sites in the structure's order.", "The gradients are those of the magnetic state, whose order, uneven filling of the orbitals or slight distortion can give a site a gradient or an asymmetry that the structure's symmetry forbids. Where it makes a site's atoms differ, the largest is given. An NQR line leaves out the hyperfine field of that order, which would split it.", "The remaining notes are on the crystal's structure and ground state.", "In our tests on oxides, the gap in r²SCAN with a U missed measured ones by 0.5 eV on average, and was about as often too wide as too narrow.", "r²SCAN+U can choose the wrong magnetic order, or give one to a crystal that really has none."], "caution": "Some of these results are doubtful; see the notes after them.", "values": {"sites": {"Co": {"Vzz_1e21_V_per_m2": -9.03, "asymmetry": 0.23, "isotope": "59Co", "quadrupole_coupling_size_MHz": 91.7, "highest_NQR_line_MHz": 19.5}, "Nb": {"Vzz_1e21_V_per_m2": 2.6, "asymmetry": 0.62, "Vzz_axis": "at right angles to c", "isotope": "93Nb", "quadrupole_coupling_size_MHz": 20.1, "highest_NQR_line_MHz": 3.25}, "O1": {"Vzz_1e21_V_per_m2": 2.99, "asymmetry": 0.02, "isotope": "17O", "quadrupole_coupling_size_MHz": 1.85, "highest_NQR_line_MHz": 0.555}, "O2": {"Vzz_1e21_V_per_m2": 2.91, "asymmetry": 0.84, "isotope": "17O", "quadrupole_coupling_size_MHz": 1.8, "highest_NQR_line_MHz": 0.488}}}, "structure": {"cell": {"a": 4.753, "c": 9.141}, "sites": [["Co", "2a", 0, 0, 0], ["Nb", "4e", 0, 0, 0.331], ["O", "4f", 0.311, 0.311, 0], ["O", "8j", 0.2958, 0.2958, 0.324]], "relaxed_in": "r²SCAN+U (U = 2.3 eV on Co)", "starting_structure": "a calculated one from the Materials Project"}, "ground_state": {"method": "r²SCAN+U", "program": "dft", "energy_above_hull_meV_per_atom": 24, "magnetic_order": "antiferromagnetic"}, "notes_on_the_results": {"notes": ["By Löwdin's projections, Nb's d orbitals hold 2.97 electrons, and dxy + dx²−y² − (dxz + dyz)/2 − dz² is +0.03, with z along the axis of Vzz. These counts move charge from anions to cations, so they compare only between sites with like neighbours, and to about 0.03 electron. A positive imbalance makes Vzz more positive, but uneven p orbitals, which aren't counted, often outweigh it.", "Where the asymmetry is near 1, Vzz's sign and axis say little.", "The remaining notes are on the crystal's structure and ground state.", "The crystal lies 24 meV per atom above another structure of this formula, a measured one (COD 8103680) in space group Pbcn.", "The electrons with a U may settle in several states, and this is the lowest that a search found in this cell."]}, "run_times": {"this_property": ["r²SCAN+U single point with electric field gradients (36 atoms, 96 k-points, spin-polarised): 48 s on 16 vCPUs (AMD EPYC).", "r²SCAN+U single point (36 atoms, 96 k-points, spin-polarised): 58 s on 16 vCPUs (AMD EPYC).", "Together these used 28 vCPU-minutes."]}}